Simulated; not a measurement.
{"material": "amorphous SiO₂/largely crystalline HfO₂ with an oxide layer of 75% Yb and 25% Be", "family": "dipole layers between amorphous silica and largely crystalline hafnia", "design": {"dopant": "Be", "codopant": "Yb", "share": 75}, "added_cations_1e14_per_cm2": {"Be": 1.81, "Yb": 5.44}, "method": "Learned potentials made this structure. NEP89 quenched the two films, and PET-MAD relaxed them, and then, with every mass set to 25 u, melted the middle of the stack at 5000 K, held it at 3200 K for 4.5 ps, cooled it to 1400 K in 9 ps and then to 100 K, and relaxed it. r²SCAN in VASP at 420 eV (PAW, Γ point, dipole correction) then relaxed it for up to 12 steps, towards 0.12 eV/Å. Atoms tagged 0 stayed where the potentials put them, and those tagged 2 moved as one body. A threshold shift is the vacuum step of a blank, which is the same stack with a layer of HfO₂, less this stack's. The learned potential is poor for open 4f shells, so it melted Lu in place of Yb, and only the DFT relaxation tells the two apart. There Yb is trivalent, with its 4f electrons held in the core, so their levels are left out of the gap. Our DFT code has no PAW file of Eu, Gd or Yb with 4f in the core, so VASP calculated these cells. The undoped ones are our DFT code's.", "check_against_measurements": "This method missed its check: for six elements, differences between mean shifts were 0.32 V off, where 0.25 was allowed and predicting no change gives 0.44. That supports a large change's direction, and not its size. The other quantities are unchecked. No measured shift was compared for Be. No measured shift was compared for Yb.", "limits": "There is no silicon channel, gate metal or fixed charge, and the layer was put at the interface by hand. The potentials have no explicit long-range electrostatics. PET-MAD's energies favour large dipoles more than r²SCAN's do, so it probably exaggerates differences between layers. The slab's free faces can set its gap. The melt's height is fixed by an assumed volume for each oxide, which the added thickness mostly repeats.", "note": "This is one small glass. Its step scatters from glass to glass by 0.6 to 1.2 V, depending on the layer, so only the mean of many is a prediction. A state's shares are of its weight inside VASP's PAW spheres, and another division would give other shares.", "zero_of_the_shifts": "The blank only adds HfO₂ to HfO₂, which should shift nothing, yet its vacuum step lies 0.26 ± 0.05 V from that of the stack with no layer, for an unknown cause. So the zero of these shifts is unsure by about that much, and those from the blank were mostly more negative than the measured ones.", "threshold_shift_of_all_cells_V": {"mean": -0.31, "standard_error": 0.082, "cells": 125, "mean_from_the_stack_with_no_layer": -0.051}, "r2SCAN": {"vacuum_step_hafnia_less_silica_eV": -1.429, "slab_gap_eV": 3.82, "highest_filled_state_shares": {"Si": 0.0, "O": 0.97, "Hf": 0.0, "Yb": 0.02, "Be": 0.0}, "lowest_empty_state_shares": {"Si": 0.0, "O": 0.15, "Hf": 0.85, "Yb": 0.0, "Be": 0.0}, "threshold_shift_V": 0.808, "largest_force_left_eV_per_angstrom": 0.1, "dopants": {"Be": {"effective_coordination_number": 2.99, "oxygen_bond_angstrom": 1.548, "share_of_its_oxygens_on_Si": 0.5, "share_of_its_oxygens_on_Hf": 0.67}, "Yb": {"effective_coordination_number": 5.21, "oxygen_bond_angstrom": 2.192, "share_of_its_oxygens_on_Si": 0.7, "share_of_its_oxygens_on_Hf": 0.43}}, "Si_O_Si_bridges": 38, "oxygens_on_one_Si": 20, "O_O_bonds": 0}, "structure_from_the_learned_potentials": {"cell_angstrom": [10.5, 10.5, 29.0], "elements": "Si O O Si Si O O O O Si O O O Si O Si O Si O O O O Si O Si Si Si Si O O Si O O O Si Si Si Si O O O O Si O O O Si O O O O O O O O Si O O O O O O O O O Si O Si O Si O Si O O O Hf O O Hf O Hf Hf Hf O O Hf Hf O Hf O O O Hf O Hf O O O O O Hf Hf O O Hf O Hf O O O O O O Hf Hf O O Hf O O O O O Hf O Hf O O O Hf O Hf O O O Hf Hf O O Hf O O O O O O O Yb Yb Be O O O Be O Yb Yb O O Yb O Yb O", "tags": "0111101011101010110111000111001100110100100001010011111111011110001000012122112121212112222112111121222122111121111221221211222222122112121121211111111111111111111", "positions_angstrom": [[6.169, 8.598, 8.568], [1.209, 10.208, 11.129], [9.446, 3.035, 9.994], [10.154, 9.866, 10.832], [7.506, 6.308, 11.793], [3.147, 6.063, 6.809], [1.714, 5.348, 14.018], [7.966, 6.501, 6.066], [3.046, 2.932, 9.292], [8.865, 8.481, 13.451], [4.469, 5.252, 9.84], [3.481, 0.656, 8.229], [7.887, 4.765, 11.481], [1.668, 5.991, 7.499], [5.311, 7.95, 9.793], [1.436, 3.488, 6.2], [2.2, 4.84, 16.517], [2.187, 0.15, 12.346], [7.749, 8.847, 8.76], [5.038, 4.41, 13.925], [5.293, 1.12, 10.255], [0.778, 6.971, 11.592], [9.06, 3.06, 6.546], [9.16, 4.525, 7.19], [2.323, 1.757, 8.416], [8.854, 3.431, 11.502], [4.79, 6.683, 10.646], [3.439, 4.093, 10.33], [2.502, 4.258, 5.187], [5.231, 5.897, 5.409], [8.832, 7.878, 9.415], [7.128, 5.628, 15.227], [0.892, 1.212, 8.938], [1.892, 6.64, 8.979], [1.87, 6.474, 10.591], [7.179, 6.815, 16.377], [6.396, 6.218, 6.553], [1.106, 4.605, 15.362], [6.425, 4.864, 7.49], [9.197, 1.808, 7.579], [8.138, 7.053, 13.076], [5.918, 7.503, 7.409], [6.14, 3.351, 6.913], [2.119, 2.193, 6.864], [5.834, 2.175, 7.983], [3.771, 3.515, 11.785], [3.899, 4.96, 5.836], [5.337, 1.886, 12.98], [10.445, 3.09, 5.605], [4.702, 3.563, 6.164], [3.784, 5.864, 18.293], [3.718, 0.005, 11.907], [1.985, 4.809, 10.712], [10.106, 3.919, 12.438], [8.043, 7.194, 10.596], [5.208, 0.692, 11.845], [3.303, 7.052, 11.247], [9.323, 0.545, 10.069], [7.493, 2.953, 6.031], [5.873, 6.381, 11.795], [10.175, 8.662, 9.756], [9.414, 9.368, 12.17], [1.742, 1.606, 12.875], [9.209, 6.753, 8.397], [0.376, 6.528, 6.578], [5.028, 0.92, 8.647], [8.139, 2.39, 12.499], [9.854, 1.72, 9.061], [5.696, 10.062, 8.147], [9.309, 6.097, 6.948], [1.32, 4.409, 7.56], [6.068, 4.341, 15.152], [7.309, 10.059, 21.995], [2.123, 7.529, 15.569], [2.055, 2.324, 23.761], [5.559, 3.695, 22.286], [8.96, 6.214, 19.858], [5.795, 7.7, 16.464], [3.811, 6.279, 23.388], [2.13, 8.711, 20.115], [2.059, 3.694, 22.288], [5.601, 9.823, 17.54], [9.058, 8.946, 22.288], [5.592, 3.286, 20.155], [5.561, 5.134, 23.812], [7.358, 2.127, 19.699], [0.335, 7.37, 19.698], [7.307, 7.534, 21.804], [0.311, 6.28, 23.388], [0.306, 7.532, 21.804], [9.058, 7.575, 23.762], [5.48, 8.633, 20.147], [2.128, 9.847, 18.122], [5.56, 10.384, 23.811], [2.029, 4.664, 18.578], [3.89, 0.443, 17.979], [9.094, 3.452, 20.162], [9.018, 0.871, 19.358], [2.056, 7.574, 23.764], [3.737, 8.44, 17.885], [2.058, 8.944, 22.29], [7.31, 6.28, 23.388], [3.803, 7.532, 21.805], [5.19, 4.688, 16.487], [0.309, 1.031, 23.386], [0.309, 10.058, 21.998], [0.306, 2.082, 19.708], [5.657, 6.132, 19.866], [1.903, 3.399, 20.193], [2.021, 6.177, 19.964], [0.305, 2.282, 21.802], [7.004, 3.022, 15.066], [8.521, 7.623, 16.373], [9.089, 4.743, 18.512], [7.24, 7.481, 19.677], [9.059, 10.384, 23.812], [3.802, 2.282, 21.802], [5.519, 4.612, 18.512], [0.31, 4.81, 21.999], [2.059, 10.383, 23.812], [1.921, 0.903, 19.494], [5.556, 2.325, 23.757], [0.276, 5.939, 18.157], [3.822, 7.379, 19.72], [2.062, 5.132, 23.813], [3.809, 1.031, 23.386], [9.056, 2.325, 23.758], [3.809, 4.809, 21.998], [5.556, 7.575, 23.76], [9.059, 3.696, 22.286], [0.233, 3.391, 18.196], [7.31, 1.032, 23.385], [3.808, 10.058, 21.998], [6.11, 0.223, 15.915], [3.77, 3.342, 18.388], [5.558, 8.946, 22.287], [3.955, 1.783, 19.523], [7.304, 2.284, 21.801], [0.861, 3.068, 14.838], [7.106, 0.76, 14.176], [9.06, 5.134, 23.812], [9.09, 8.747, 20.17], [7.31, 4.811, 21.996], [0.48, 8.552, 18.09], [7.382, 9.185, 18.436], [9.103, 1.341, 14.746], [5.919, 0.898, 19.15], [1.594, 7.609, 13.488], [9.017, 3.394, 14.375], [4.845, 3.318, 12.902], [10.216, 8.035, 14.265], [6.382, 10.294, 12.452], [1.278, 0.235, 16.639], [8.599, 9.849, 19.176], [1.833, 9.743, 13.636], [0.05, 7.338, 16.324], [1.647, 3.699, 12.684], [7.968, 9.465, 14.31], [7.373, 3.51, 18.233], [0.67, 0.847, 14.802], [7.272, 6.03, 17.896], [3.82, 6.627, 16.333], [10.095, 5.11, 15.719]]}, "structure_after_r2SCAN": {"cell_angstrom": [10.5, 10.5, 29.0], "elements": "Si O O Si Si O O O O Si O O O Si O Si O Si O O O O Si O Si Si Si Si O O Si O O O Si Si Si Si O O O O Si O O O Si O O O O O O O O Si O O O O O O O O O Si O Si O Si O Si O O O Hf O O Hf O Hf Hf Hf O O Hf Hf O Hf O O O Hf O Hf O O O O O Hf Hf O O Hf O Hf O O O O O O Hf Hf O O Hf O O O O O Hf O Hf O O O Hf O Hf O O O Hf Hf O O Hf O O O O O O O Yb Yb Be O O O Be O Yb Yb O O Yb O Yb O", "tags": "0111101011101010110111000111001100110100100001010011111111011110001000012122112121212112222112111121222122111121111221221211222222122112121121211111111111111111111", "positions_angstrom": [[6.169, 8.598, 8.568], [1.282, 10.131, 11.082], [9.422, 3.039, 9.958], [10.207, 9.837, 10.831], [7.53, 6.305, 11.794], [3.147, 6.063, 6.809], [1.881, 5.172, 13.964], [7.966, 6.501, 6.066], [3.071, 2.934, 9.27], [8.943, 8.42, 13.458], [4.506, 5.259, 9.824], [3.481, 0.656, 8.229], [7.944, 4.782, 11.468], [1.668, 5.991, 7.499], [5.314, 7.953, 9.799], [1.436, 3.488, 6.2], [2.222, 4.64, 16.509], [2.287, 0.008, 12.299], [7.749, 8.847, 8.76], [5.124, 4.273, 13.912], [5.321, 1.104, 10.255], [0.779, 6.906, 11.597], [9.06, 3.06, 6.546], [9.16, 4.525, 7.19], [2.323, 1.757, 8.416], [8.862, 3.419, 11.479], [4.808, 6.683, 10.651], [3.5, 4.079, 10.312], [2.502, 4.258, 5.187], [5.231, 5.897, 5.409], [8.834, 7.879, 9.412], [7.205, 5.397, 15.249], [0.892, 1.212, 8.938], [1.892, 6.64, 8.979], [1.876, 6.436, 10.586], [7.222, 6.611, 16.376], [6.396, 6.218, 6.553], [1.203, 4.447, 15.28], [6.425, 4.864, 7.49], [9.197, 1.808, 7.579], [8.168, 7.018, 13.09], [5.918, 7.503, 7.409], [6.14, 3.351, 6.913], [2.119, 2.193, 6.864], [5.834, 2.175, 7.983], [3.845, 3.464, 11.748], [3.899, 4.96, 5.836], [5.332, 1.768, 12.988], [10.445, 3.09, 5.605], [4.702, 3.563, 6.164], [3.775, 5.591, 18.295], [3.817, -0.149, 11.862], [2.038, 4.776, 10.706], [10.158, 3.81, 12.406], [8.053, 7.211, 10.607], [5.278, 0.601, 11.827], [3.309, 7.018, 11.256], [9.374, 0.544, 10.11], [7.493, 2.953, 6.031], [5.892, 6.376, 11.802], [10.186, 8.652, 9.739], [9.5, 9.334, 12.194], [1.849, 1.465, 12.843], [9.209, 6.753, 8.397], [0.376, 6.528, 6.578], [5.028, 0.92, 8.647], [8.109, 2.401, 12.472], [9.854, 1.72, 9.061], [5.696, 10.062, 8.147], [9.309, 6.097, 6.948], [1.32, 4.409, 7.56], [6.12, 4.136, 15.154], [7.289, 9.736, 21.958], [2.135, 7.321, 15.576], [2.035, 2.0, 23.724], [5.539, 3.372, 22.249], [8.948, 5.941, 19.894], [5.814, 7.463, 16.468], [3.791, 5.955, 23.352], [2.121, 8.418, 20.097], [2.039, 3.37, 22.251], [5.617, 9.597, 17.496], [9.038, 8.622, 22.251], [5.566, 2.994, 20.133], [5.541, 4.81, 23.775], [7.343, 1.859, 19.669], [0.322, 7.106, 19.666], [7.287, 7.21, 21.767], [0.291, 5.957, 23.352], [0.286, 7.209, 21.767], [9.038, 7.251, 23.725], [5.461, 8.335, 20.137], [2.125, 9.588, 18.066], [5.54, 10.06, 23.774], [2.008, 4.4, 18.551], [3.891, 0.172, 17.962], [9.076, 3.158, 20.149], [8.998, 0.605, 19.341], [2.036, 7.25, 23.727], [3.717, 8.161, 17.871], [2.038, 8.621, 22.253], [7.29, 5.956, 23.351], [3.783, 7.209, 21.768], [5.236, 4.464, 16.49], [0.289, 0.707, 23.349], [0.289, 9.734, 21.961], [0.285, 1.816, 19.675], [5.662, 5.856, 19.829], [1.889, 3.109, 20.158], [1.99, 5.897, 19.923], [0.285, 1.958, 21.765], [7.055, 2.813, 15.075], [8.534, 7.462, 16.32], [9.064, 4.505, 18.554], [7.223, 7.213, 19.653], [9.039, 10.06, 23.775], [3.782, 1.958, 21.766], [5.487, 4.341, 18.506], [0.29, 4.486, 21.962], [2.039, 10.059, 23.775], [1.886, 0.633, 19.42], [5.536, 2.001, 23.72], [0.227, 5.693, 18.132], [3.801, 7.11, 19.69], [2.042, 4.808, 23.776], [3.789, 0.707, 23.35], [9.036, 2.001, 23.721], [3.789, 4.485, 21.961], [5.536, 7.251, 23.723], [9.039, 3.372, 22.249], [0.204, 3.158, 18.196], [7.29, 0.708, 23.348], [3.788, 9.734, 21.961], [6.154, 0.042, 15.923], [3.755, 3.082, 18.364], [5.538, 8.622, 22.25], [3.931, 1.518, 19.483], [7.284, 1.961, 21.764], [0.932, 2.912, 14.772], [7.172, 0.655, 14.177], [9.04, 4.81, 23.775], [9.075, 8.468, 20.141], [7.29, 4.487, 21.959], [0.479, 8.313, 18.085], [7.353, 8.931, 18.441], [9.178, 1.238, 14.658], [5.907, 0.644, 19.109], [1.675, 7.463, 13.481], [9.07, 3.299, 14.336], [4.896, 3.209, 12.875], [10.295, 7.953, 14.258], [6.489, 10.234, 12.421], [1.312, -0.027, 16.566], [8.588, 9.586, 19.153], [1.937, 9.586, 13.582], [0.05, 7.136, 16.291], [1.706, 3.546, 12.611], [8.035, 9.387, 14.328], [7.354, 3.294, 18.254], [0.73, 0.687, 14.74], [7.33, 5.83, 17.892], [3.829, 6.412, 16.339], [10.193, 4.994, 15.56]]}, "run_times": ["melt and quench of 2 cells with the learned potential PET-MAD, 64 runs (163 atoms): 3,358 to 9,322 s each on 4 vCPUs (AMD EPYC).", "r²SCAN relaxation in VASP, 128 runs (163 atoms): 1,114 to 22,033 s each on 16 vCPUs (AMD EPYC, Intel Xeon).", "HSE06 single point in VASP, 4 runs (163 atoms): 1,211 to 2,397 s each on 16 vCPUs (AMD EPYC, Intel Xeon)."]}